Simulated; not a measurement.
{"formula": "TaRh2Te6", "space_group": "C2/m", "property": "electric field gradients and quadrupole couplings", "method": {"name": "r²SCAN+rVV10", "program": "dft", "known_error": "In our tests on 74 crystals, 83 quadrupole couplings of various elements lay typically 10% from the measured ones, and within 25% four times in five, though small ones can be far off."}, "notes": ["The gradients are for atoms at rest. Vzz is the tensor's principal value of largest size. A coupling is the size of eQVzz/h, for the isotope's tabulated quadrupole moment Q (Stone, IAEA, INDC(NDS)-0833, 2021). A site's number counts its element's sites in the structure's order.", "Spin–orbit coupling is left out, which can move the gradients at and beside Ta and Te. In our tests it moved some heavy elements' by next to nothing, and Bi's in Bi₂Se₃ by over half."], "caution": "Some of these results are doubtful; see the notes after them.", "values": {"sites": {"Rh": {"Vzz_1e21_V_per_m2": 2.73, "asymmetry": 0.58}, "Ta": {"Vzz_1e21_V_per_m2": 14.8, "asymmetry": 0.85, "Vzz_axis": "along b", "isotope": "181Ta", "quadrupole_coupling_size_MHz": 1135, "highest_NQR_line_MHz": 225}, "Te1": {"Vzz_1e21_V_per_m2": 13.9, "asymmetry": 0.96}, "Te2": {"Vzz_1e21_V_per_m2": 16.6, "asymmetry": 0.72}, "Te3": {"Vzz_1e21_V_per_m2": 24.0, "asymmetry": 0.65}}}, "structure": {"cell": {"a": 20.283, "b": 3.89, "c": 5.744, "beta": 90.89}, "sites": [["Rh", "4i", 0.3368, 0, 0.4777], ["Ta", "2a", 0, 0, 0], ["Te", "4i", 0.1202, 0, 0.7953], ["Te", "4i", 0.217, 0, 0.2748], ["Te", "4i", 0.4515, 0, 0.7002]], "relaxed_in": "r²SCAN+rVV10", "starting_structure": "a calculated one from the Open Quantum Materials Database"}, "ground_state": {"method": "r²SCAN+rVV10", "program": "dft", "energy_above_hull_meV_per_atom": 79, "magnetic_order": "none"}, "notes_on_the_results": {"notes": ["By Löwdin's projections, Ta's d orbitals hold 4.13 electrons, and dxy + dx²−y² − (dxz + dyz)/2 − dz² is +0.11, with z along the axis of Vzz. These counts move charge from anions to cations, so they compare only between sites with like neighbours, and to about 0.03 electron. A positive imbalance makes Vzz more positive, but uneven p orbitals, which aren't counted, often outweigh it.", "At Rh, Te1, Te2 and Te3, a coarser mesh of k-points may change the gradient by up to a quarter, or by 0.04 × 10²¹ V/m² where it is small.", "Where the asymmetry is near 1, Vzz's sign and axis say little."]}, "run_times": {"this_property": ["r²SCAN+rVV10 single point with electric field gradients, 2 runs (9 atoms): 24 s (1,750 k-points) and 53 s (972 k-points) on 16 vCPUs.", "r²SCAN+rVV10 single point (9 atoms, 400 k-points): 27 s on 16 vCPUs (Intel Xeon).", "Together these used 28 vCPU-minutes."]}}